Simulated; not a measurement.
{"material": "amorphous Zr₀.₆Ga₀.₄O₁.₁N₀.₄₇ on 4H-SiC", "family": "amorphous insulators on GaN and silicon carbide", "design": {"channel": "4H-SiC", "host": "Zr", "guest": "Ga", "share": 0.4, "nitrogen": 0.3}, "what": "one periodic stack of amorphous Zr₀.₆Ga₀.₄O₁.₁N₀.₄₇ and 4H-SiC(0001), with two interfaces", "formula": "Ga16Zr24C120H24N22O51Si120", "method": "Quenched from the melt with the learned potential PET-MAD, and partly relaxed in r²SCAN with the channel's inner planes held. The barriers use this stack's line-up, HSE06 edges for the channel, and dielectric-dependent PBE0 edges for the vibrating glass. The channel is two mirrored halves, whose backs are capped with hydrogen and face each other across a gap.", "check_against_measurements": {"summary": "Barriers for holes were compared with 18 photoemission values from three groups, mostly of simple oxides on GaN. A change of insulator within one group's values was 0.63 eV off, against 1.03 eV for predicting no change, but among the metal oxides alone it was hardly better than predicting no change. Barriers for electrons failed the same check (1.6 eV off, no better than no change), and oxynitrides, the interface's own dipole and the other properties are unchecked.", "properties": {"barrier for holes": {"bar": "missed, with an error in a change of 0.63 eV, where 0.5 was allowed and predicting no change gives 1.03", "least_change_taken_as_resolved": "0.65 eV"}}, "failed": {"barrier for electrons": "an error in a change of 1.63 eV, against a bar of 0.50 and 1.60 for predicting no change"}}, "known_limit": "Against 12 measured cases on GaN and SiC, ten of this method's conduction edges were within about 0.8 eV, as often high as low. MgO's was about 3 eV too low, and that of an oxide of Al and Ti 1.5 eV too high. So a change in the barrier for electrons between insulators was no better than predicting none.", "caveats": ["By our own rule, a cell is partly crystallised if its cations' strongest Bragg peak is over half a perfect crystal's. Glassy ones have 0.15 to 0.4 of it, and some lie between.", "The hybrid's gaps of these glasses can miss those of real films by about 2 eV either way. Silica's is 9.9 eV against a measured 8.9 (Afanas'ev and Stesmans, 2000), and MgO's barriers on GaN are 2.3 eV for holes and 0.1 for electrons, against a measured 1.2 and 2.8 (Supardan and colleagues, 2019)."], "quench_ps": 13.8, "partly_crystallised": false, "strongest_bragg_peak_of_the_cations": 0.337, "barriers_ev": {"electrons": -0.36, "holes": 1.286}, "r2scan_gap_at_one_k_point_ev": 2.229, "largest_force_left_ev_angstrom": 0.221, "structure_from_learned_potential": {"lattice_angstrom": [[9.228, 5.328, 0.0], [-9.228, 5.328, 0.0], [0.0, 0.0, 43.736]], "sites_fractional": [["Si", 0.0017, 0.5009, 0.6287], ["Si", 0.1646, 0.8348, 0.6264], ["Si", 0.9942, 0.0012, 0.6253], ["Si", 0.1621, 0.3325, 0.6279], ["Si", 0.3354, 0.6673, 0.6278], ["Si", 0.3274, 0.166, 0.6273], ["Si", 0.5052, 0.5017, 0.628], ["Si", 0.6638, 0.8306, 0.6257], ["Si", 0.5007, 0.9989, 0.6264], ["Si", 0.6636, 0.3284, 0.6261], ["Si", 0.8333, 0.6656, 0.6273], ["Si", 0.833, 0.1663, 0.6263], ["C", 0.1678, 0.6675, 0.6134], ["C", 0.333, 0.0013, 0.6126], ["C", 0.1631, 0.1672, 0.6121], ["C", 0.334, 0.4991, 0.6137], ["C", 0.4981, 0.8313, 0.6119], ["C", 0.498, 0.332, 0.6128], ["C", 0.6679, 0.6664, 0.6123], ["C", 0.8285, 0.9989, 0.6115], ["C", 0.667, 0.1657, 0.6118], ["C", 0.833, 0.4981, 0.6134], ["C", 0.997, 0.8334, 0.6122], ["C", 0.9984, 0.3337, 0.6127], ["Si", 0.1671, 0.6666, 0.5697], ["Si", 0.3332, 0.0004, 0.5693], ["Si", 0.1664, 0.1672, 0.5691], ["Si", 0.3335, 0.4997, 0.5699], ["Si", 0.4991, 0.8325, 0.569], ["Si", 0.4993, 0.3331, 0.5694], ["Si", 0.6667, 0.6663, 0.5692], ["Si", 0.8324, 0.9998, 0.5687], ["Si", 0.6669, 0.1667, 0.5689], ["Si", 0.8335, 0.4996, 0.5696], ["Si", 0.9992, 0.8331, 0.5691], ["Si", 0.9998, 0.3336, 0.5694], ["C", 0.1667, 0.5, 0.5547], ["C", 0.3333, 0.8333, 0.5547], ["C", 0.1667, 1.0, 0.5547], ["C", 0.3333, 0.3333, 0.5547], ["C", 0.5, 0.6667, 0.5547], ["C", 0.5, 0.1667, 0.5547], ["C", 0.6667, 0.5, 0.5547], ["C", 0.8333, 0.8333, 0.5547], ["C", 0.6667, 1.0, 0.5547], ["C", 0.8333, 0.3333, 0.5547], ["C", 0.0, 0.6667, 0.5547], ["C", 0.0, 0.1667, 0.5547], ["Si", 0.1667, 0.5, 0.5114], ["Si", 0.3333, 0.8333, 0.5114], ["Si", 0.1667, 1.0, 0.5114], ["Si", 0.3333, 0.3333, 0.5114], ["Si", 0.5, 0.6667, 0.5114], ["Si", 0.5, 0.1667, 0.5114], ["Si", 0.6667, 0.5, 0.5114], ["Si", 0.8333, 0.8333, 0.5114], ["Si", 0.6667, 1.0, 0.5114], ["Si", 0.8333, 0.3333, 0.5114], ["Si", 0.0, 0.6667, 0.5114], ["Si", 0.0, 0.1667, 0.5114], ["C", 0.1667, 0.6667, 0.497], ["C", 0.3333, 0.0, 0.497], ["C", 0.1667, 0.1667, 0.497], ["C", 0.3333, 0.5, 0.497], ["C", 0.5, 0.8333, 0.497], ["C", 0.5, 0.3333, 0.497], ["C", 0.6667, 0.6667, 0.497], ["C", 0.8333, 0.0, 0.497], ["C", 0.6667, 0.1667, 0.497], ["C", 0.8333, 0.5, 0.497], ["C", 0.0, 0.8333, 0.497], ["C", 0.0, 0.3333, 0.497], ["Si", 0.1667, 0.6667, 0.4539], ["Si", 0.3333, 0.0, 0.4539], ["Si", 0.1667, 0.1667, 0.4539], ["Si", 0.3333, 0.5, 0.4539], ["Si", 0.5, 0.8333, 0.4539], ["Si", 0.5, 0.3333, 0.4539], ["Si", 0.6667, 0.6667, 0.4539], ["Si", 0.8333, 0.0, 0.4539], ["Si", 0.6667, 0.1667, 0.4539], ["Si", 0.8333, 0.5, 0.4539], ["Si", 0.0, 0.8333, 0.4539], ["Si", 0.0, 0.3333, 0.4539], ["C", 1.0, 0.5, 0.4396], ["C", 0.1667, 0.8333, 0.4396], ["C", 0.0, 0.0, 0.4396], ["C", 0.1667, 0.3333, 0.4396], ["C", 0.3333, 0.6667, 0.4396], ["C", 0.3333, 0.1667, 0.4396], ["C", 0.5, 0.5, 0.4396], ["C", 0.6667, 0.8333, 0.4396], ["C", 0.5, 1.0, 0.4396], ["C", 0.6667, 0.3333, 0.4396], ["C", 0.8333, 0.6667, 0.4396], ["C", 0.8333, 0.1667, 0.4396], ["Si", 1.0, 0.5, 0.3963], ["Si", 0.1667, 0.8333, 0.3963], ["Si", 0.0, 0.0, 0.3963], ["Si", 0.1667, 0.3333, 0.3963], ["Si", 0.3333, 0.6667, 0.3963], ["Si", 0.3333, 0.1667, 0.3963], ["Si", 0.5, 0.5, 0.3963], ["Si", 0.6667, 0.8333, 0.3963], ["Si", 0.5, 1.0, 0.3963], ["Si", 0.6667, 0.3333, 0.3963], ["Si", 0.8333, 0.6667, 0.3963], ["Si", 0.8333, 0.1667, 0.3963], ["C", 0.1667, 0.6667, 0.3819], ["C", 0.3333, 0.0, 0.3819], ["C", 0.1667, 0.1667, 0.3819], ["C", 0.3333, 0.5, 0.3819], ["C", 0.5, 0.8333, 0.3819], ["C", 0.5, 0.3333, 0.3819], ["C", 0.6667, 0.6667, 0.3819], ["C", 0.8333, 0.0, 0.3819], ["C", 0.6667, 0.1667, 0.3819], ["C", 0.8333, 0.5, 0.3819], ["C", 0.0, 0.8333, 0.3819], ["C", 0.0, 0.3333, 0.3819], ["H", 0.1667, 0.6667, 0.3574], ["H", 0.3333, 0.0, 0.3574], ["H", 0.1667, 0.1667, 0.3574], ["H", 0.3333, 0.5, 0.3574], ["H", 0.5, 0.8333, 0.3574], ["H", 0.5, 0.3333, 0.3574], ["H", 0.6667, 0.6667, 0.3574], ["H", 0.8333, 0.0, 0.3574], ["H", 0.6667, 0.1667, 0.3574], ["H", 0.8333, 0.5, 0.3574], ["H", 0.0, 0.8333, 0.3574], ["H", 0.0, 0.3333, 0.3574], ["Si", 0.997, 0.5, 0.9997], ["Si", 0.1693, 0.8367, 0.9979], ["Si", 0.0048, 0.0058, 0.9986], ["Si", 0.1672, 0.3351, 0.9986], ["Si", 0.3343, 0.673, 0.9973], ["Si", 0.3352, 0.1698, 0.9999], ["Si", 0.4992, 0.5021, 0.9988], ["Si", 0.6682, 0.8381, 0.0003], ["Si", 0.5071, 0.0095, 0.0008], ["Si", 0.6671, 0.3398, 0.0031], ["Si", 0.8351, 0.6773, 0.9995], ["Si", 0.8391, 0.168, 0.0007], ["C", 0.1667, 0.669, 0.0129], ["C", 0.3355, 0.0024, 0.0134], ["C", 0.1695, 0.1716, 0.0142], ["C", 0.3326, 0.5041, 0.0127], ["C", 0.5004, 0.838, 0.0137], ["C", 0.4991, 0.3364, 0.015], ["C", 0.6656, 0.6695, 0.0141], ["C", 0.8361, 0.0022, 0.0144], ["C", 0.6733, 0.1731, 0.0148], ["C", 0.8346, 0.5071, 0.0148], ["C", 0.0049, 0.8394, 0.0136], ["C", 0.0025, 0.3356, 0.014], ["Si", 0.1669, 0.6673, 0.0567], ["Si", 0.333, 0.9998, 0.0572], ["Si", 0.1671, 0.1677, 0.0572], ["Si", 0.3329, 0.5008, 0.0567], ["Si", 0.4994, 0.8335, 0.0572], ["Si", 0.4993, 0.3341, 0.0578], ["Si", 0.6663, 0.6669, 0.0573], ["Si", 0.8341, 0.0002, 0.0575], ["Si", 0.6681, 0.1674, 0.058], ["Si", 0.834, 0.5019, 0.0578], ["Si", 0.0012, 0.8344, 0.057], ["Si", 0.0009, 0.3337, 0.0574], ["C", 0.1667, 0.5, 0.0718], ["C", 0.3333, 0.8333, 0.0718], ["C", 0.1667, 1.0, 0.0718], ["C", 0.3333, 0.3333, 0.0718], ["C", 0.5, 0.6667, 0.0718], ["C", 0.5, 0.1667, 0.0718], ["C", 0.6667, 0.5, 0.0718], ["C", 0.8333, 0.8333, 0.0718], ["C", 0.6667, 1.0, 0.0718], ["C", 0.8333, 0.3333, 0.0718], ["C", 0.0, 0.6667, 0.0718], ["C", 0.0, 0.1667, 0.0718], ["Si", 0.1667, 0.5, 0.1151], ["Si", 0.3333, 0.8333, 0.1151], ["Si", 0.1667, 1.0, 0.1151], ["Si", 0.3333, 0.3333, 0.1151], ["Si", 0.5, 0.6667, 0.1151], ["Si", 0.5, 0.1667, 0.1151], ["Si", 0.6667, 0.5, 0.1151], ["Si", 0.8333, 0.8333, 0.1151], ["Si", 0.6667, 1.0, 0.1151], ["Si", 0.8333, 0.3333, 0.1151], ["Si", 0.0, 0.6667, 0.1151], ["Si", 0.0, 0.1667, 0.1151], ["C", 0.1667, 0.6667, 0.1296], ["C", 0.3333, 0.0, 0.1296], ["C", 0.1667, 0.1667, 0.1296], ["C", 0.3333, 0.5, 0.1296], ["C", 0.5, 0.8333, 0.1296], ["C", 0.5, 0.3333, 0.1296], ["C", 0.6667, 0.6667, 0.1296], ["C", 0.8333, 0.0, 0.1296], ["C", 0.6667, 0.1667, 0.1296], ["C", 0.8333, 0.5, 0.1296], ["C", 0.0, 0.8333, 0.1296], ["C", 0.0, 0.3333, 0.1296], ["Si", 0.1667, 0.6667, 0.1727], ["Si", 0.3333, 0.0, 0.1727], ["Si", 0.1667, 0.1667, 0.1727], ["Si", 0.3333, 0.5, 0.1727], ["Si", 0.5, 0.8333, 0.1727], ["Si", 0.5, 0.3333, 0.1727], ["Si", 0.6667, 0.6667, 0.1727], ["Si", 0.8333, 0.0, 0.1727], ["Si", 0.6667, 0.1667, 0.1727], ["Si", 0.8333, 0.5, 0.1727], ["Si", 0.0, 0.8333, 0.1727], ["Si", 0.0, 0.3333, 0.1727], ["C", 1.0, 0.5, 0.187], ["C", 0.1667, 0.8333, 0.187], ["C", 0.0, 0.0, 0.187], ["C", 0.1667, 0.3333, 0.187], ["C", 0.3333, 0.6667, 0.187], ["C", 0.3333, 0.1667, 0.187], ["C", 0.5, 0.5, 0.187], ["C", 0.6667, 0.8333, 0.187], ["C", 0.5, 1.0, 0.187], ["C", 0.6667, 0.3333, 0.187], ["C", 0.8333, 0.6667, 0.187], ["C", 0.8333, 0.1667, 0.187], ["Si", 1.0, 0.5, 0.2303], ["Si", 0.1667, 0.8333, 0.2303], ["Si", 0.0, 0.0, 0.2303], ["Si", 0.1667, 0.3333, 0.2303], ["Si", 0.3333, 0.6667, 0.2303], ["Si", 0.3333, 0.1667, 0.2303], ["Si", 0.5, 0.5, 0.2303], ["Si", 0.6667, 0.8333, 0.2303], ["Si", 0.5, 1.0, 0.2303], ["Si", 0.6667, 0.3333, 0.2303], ["Si", 0.8333, 0.6667, 0.2303], ["Si", 0.8333, 0.1667, 0.2303], ["C", 0.1667, 0.6667, 0.2447], ["C", 0.3333, 0.0, 0.2447], ["C", 0.1667, 0.1667, 0.2447], ["C", 0.3333, 0.5, 0.2447], ["C", 0.5, 0.8333, 0.2447], ["C", 0.5, 0.3333, 0.2447], ["C", 0.6667, 0.6667, 0.2447], ["C", 0.8333, 0.0, 0.2447], ["C", 0.6667, 0.1667, 0.2447], ["C", 0.8333, 0.5, 0.2447], ["C", 0.0, 0.8333, 0.2447], ["C", 0.0, 0.3333, 0.2447], ["H", 0.1667, 0.6667, 0.2692], ["H", 0.3333, 0.0, 0.2692], ["H", 0.1667, 0.1667, 0.2692], ["H", 0.3333, 0.5, 0.2692], ["H", 0.5, 0.8333, 0.2692], ["H", 0.5, 0.3333, 0.2692], ["H", 0.6667, 0.6667, 0.2692], ["H", 0.8333, 0.0, 0.2692], ["H", 0.6667, 0.1667, 0.2692], ["H", 0.8333, 0.5, 0.2692], ["H", 0.0, 0.8333, 0.2692], ["H", 0.0, 0.3333, 0.2692], ["N", 0.3995, 0.378, 0.7788], ["O", 0.4334, 0.2797, 0.8968], ["Ga", 0.5398, 0.8249, 0.7606], ["Ga", 0.4906, 0.9164, 0.8169], ["N", 0.8728, 0.8479, 0.8417], ["Ga", 0.5301, 0.5462, 0.8014], ["O", 0.1592, 0.3209, 0.9598], ["N", 0.5751, 0.2483, 0.7798], ["N", 0.617, 0.7997, 0.7235], ["O", 0.8333, 0.1168, 0.7231], ["N", 0.646, 0.0023, 0.7865], ["Zr", 0.7115, 0.366, 0.8178], ["O", 0.0997, 0.7662, 0.8376], ["O", 0.8339, 0.1557, 0.6644], ["O", 0.282, 0.9869, 0.717], ["O", 0.8456, 0.1636, 0.9619], ["N", 0.1579, 0.338, 0.6677], ["N", 0.8751, 0.8618, 0.7781], ["N", 0.1048, 0.6163, 0.8987], ["Zr", 0.789, 0.9365, 0.8109], ["O", 0.5129, 0.3168, 0.7151], ["N", 0.5938, 0.0892, 0.9046], ["N", 0.3592, 0.7382, 0.835], ["O", 0.0137, 0.5049, 0.6659], ["O", 0.427, 0.0412, 0.828], ["Ga", 0.4999, 0.6492, 0.6919], ["O", 0.2235, 0.1403, 0.8432], ["Ga", 0.813, 0.7136, 0.8762], ["Ga", 0.1503, 0.5929, 0.9393], ["Zr", 0.7072, 0.173, 0.756], ["O", 0.5061, 0.3091, 0.8377], ["O", 0.6346, 0.9098, 0.8481], ["O", 0.1521, 0.8459, 0.6632], ["Ga", 0.3363, 0.35, 0.684], ["Zr", 0.917, 0.7243, 0.8107], ["O", 0.7985, 0.3958, 0.7275], ["O", 0.3716, 0.5023, 0.8976], ["O", 0.1741, 0.8406, 0.959], ["Zr", 0.1717, 0.6442, 0.8133], ["Zr", 0.7272, 0.2318, 0.9368], ["O", 0.2053, 0.0093, 0.7754], ["N", 0.043, 0.678, 0.7778], ["Zr", 0.4717, 0.6957, 0.8669], ["Zr", 0.3355, 0.3192, 0.9343], ["O", 0.3439, 0.6645, 0.6663], ["Ga", 0.8309, 0.5262, 0.9474], ["Ga", 0.1746, 0.5236, 0.689], ["O", 0.0457, 0.175, 0.7818], ["N", 0.0114, 0.0105, 0.9599], ["Ga", 0.9943, 0.145, 0.9363], ["Zr", 0.0298, 0.3041, 0.8136], ["Ga", 0.1396, 0.7943, 0.8809], ["Zr", 0.0347, 0.0299, 0.8715], ["Zr", 0.9219, 0.458, 0.8798], ["Zr", 0.472, 0.1366, 0.8735], ["Zr", 0.4628, 0.1258, 0.6919], ["Zr", 0.2266, 0.3652, 0.7495], ["Ga", 0.0452, 0.021, 0.7582], ["O", 0.1503, 0.2031, 0.9022], ["Zr", 0.3971, 0.907, 0.9292], ["N", 0.8364, 0.6894, 0.9598], ["Ga", 0.5599, 0.3904, 0.7544], ["O", 0.8191, 0.56, 0.8534], ["O", 0.9842, 0.0086, 0.6628], ["O", 0.9143, 0.1222, 0.8409], ["O", 0.498, 0.5466, 0.8423], ["N", 0.5209, 0.5047, 0.668], ["O", 0.8937, 0.2758, 0.9028], ["O", 0.7148, 0.5487, 0.7983], ["N", 0.9955, 0.8386, 0.8969], ["O", 0.7178, 0.24, 0.8522], ["O", 0.9736, 0.8636, 0.7244], ["Ga", 0.9931, 0.2161, 0.6946], ["O", 0.3421, 0.1775, 0.9624], ["O", 0.4762, 0.7988, 0.9057], ["O", 0.0571, 0.3787, 0.7223], ["O", 0.6896, 0.575, 0.7345], ["O", 0.8285, 0.6512, 0.665], ["O", 0.7643, 0.4246, 0.9112], ["O", 0.8745, 0.025, 0.901], ["O", 0.5304, 0.0408, 0.9632], ["O", 0.1476, 0.6558, 0.7215], ["O", 0.8624, 0.3321, 0.7857], ["O", 0.6534, 0.6977, 0.8943], ["Zr", 0.9894, 0.494, 0.749], ["O", 0.994, 0.4657, 0.8341], ["Zr", 0.3636, 0.1643, 0.8029], ["Zr", 0.6687, 0.9875, 0.6923], ["N", 0.5167, 0.0047, 0.6649], ["O", 0.6594, 0.8383, 0.963], ["O", 0.5861, 0.7336, 0.7923], ["O", 0.1996, 0.3895, 0.8394], ["N", 0.3115, 0.1645, 0.6672], ["Zr", 0.5419, 0.679, 0.9349], ["Ga", 0.7765, 0.7739, 0.7403], ["Ga", 0.0001, 0.8504, 0.9412], ["O", 0.6696, 0.3475, 0.9653], ["O", 0.358, 0.806, 0.7726], ["O", 0.6511, 0.3151, 0.6642], ["N", 0.3374, 0.6874, 0.957], ["N", 0.3438, 0.4956, 0.716], ["N", 0.4853, 0.4945, 0.9594], ["Zr", 0.3462, 0.3564, 0.8629], ["O", 0.1302, 0.1611, 0.7241], ["Zr", 0.116, 0.9745, 0.6896], ["O", 0.5608, 0.0542, 0.7241], ["Zr", 0.712, 0.4867, 0.6933], ["Zr", 0.2102, 0.8295, 0.7492], ["Zr", 0.7535, 0.0858, 0.877], ["N", 0.3099, 0.9583, 0.8927], ["N", 0.9784, 0.4859, 0.9605], ["O", 0.6545, 0.8251, 0.6634], ["O", 0.1532, 0.4772, 0.78]]}, "structure_after_r2scan": {"lattice_angstrom": [[9.228, 5.328, 0.0], [-9.228, 5.328, 0.0], [0.0, 0.0, 43.736]], "sites_fractional": [["Si", 0.9996, 0.4974, 0.6282], ["Si", 0.1654, 0.8314, 0.6263], ["Si", 0.996, 0.9997, 0.6257], ["Si", 0.1643, 0.331, 0.6274], ["Si", 0.3361, 0.6638, 0.628], ["Si", 0.3292, 0.1628, 0.6274], ["Si", 0.5074, 0.4992, 0.6277], ["Si", 0.6649, 0.8277, 0.6254], ["Si", 0.5027, 0.9956, 0.6266], ["Si", 0.664, 0.3254, 0.6256], ["Si", 0.8335, 0.663, 0.6274], ["Si", 0.8334, 0.1639, 0.626], ["C", 0.1678, 0.6643, 0.6137], ["C", 0.3342, 0.9981, 0.6129], ["C", 0.1647, 0.1651, 0.6123], ["C", 0.3355, 0.4972, 0.6136], ["C", 0.4985, 0.8281, 0.612], ["C", 0.4985, 0.3291, 0.6126], ["C", 0.6693, 0.6645, 0.6121], ["C", 0.8301, 0.9968, 0.6117], ["C", 0.6677, 0.1632, 0.6116], ["C", 0.8326, 0.4959, 0.6131], ["C", 0.998, 0.8316, 0.6126], ["C", 0.9993, 0.3316, 0.6127], ["Si", 0.1672, 0.6661, 0.5697], ["Si", 0.3336, 1.0, 0.5694], ["Si", 0.1666, 0.1667, 0.5691], ["Si", 0.3338, 0.4995, 0.5698], ["Si", 0.499, 0.832, 0.569], ["Si", 0.4992, 0.3325, 0.5693], ["Si", 0.6671, 0.666, 0.569], ["Si", 0.8326, 0.9994, 0.5687], ["Si", 0.667, 0.1661, 0.5688], ["Si", 0.8334, 0.4992, 0.5694], ["Si", 0.9991, 0.8329, 0.5692], ["Si", 0.9998, 0.3331, 0.5693], ["C", 0.1667, 0.5, 0.5547], ["C", 0.3333, 0.8333, 0.5547], ["C", 0.1667, 1.0, 0.5547], ["C", 0.3333, 0.3333, 0.5547], ["C", 0.5, 0.6667, 0.5547], ["C", 0.5, 0.1667, 0.5547], ["C", 0.6667, 0.5, 0.5547], ["C", 0.8333, 0.8333, 0.5547], ["C", 0.6667, 1.0, 0.5547], ["C", 0.8333, 0.3333, 0.5547], ["C", 0.0, 0.6667, 0.5547], ["C", 0.0, 0.1667, 0.5547], ["Si", 0.1667, 0.5, 0.5114], ["Si", 0.3333, 0.8333, 0.5114], ["Si", 0.1667, 1.0, 0.5114], ["Si", 0.3333, 0.3333, 0.5114], ["Si", 0.5, 0.6667, 0.5114], ["Si", 0.5, 0.1667, 0.5114], ["Si", 0.6667, 0.5, 0.5114], ["Si", 0.8333, 0.8333, 0.5114], ["Si", 0.6667, 1.0, 0.5114], ["Si", 0.8333, 0.3333, 0.5114], ["Si", 0.0, 0.6667, 0.5114], ["Si", 0.0, 0.1667, 0.5114], ["C", 0.1667, 0.6667, 0.497], ["C", 0.3333, 0.0, 0.497], ["C", 0.1667, 0.1667, 0.497], ["C", 0.3333, 0.5, 0.497], ["C", 0.5, 0.8333, 0.497], ["C", 0.5, 0.3333, 0.497], ["C", 0.6667, 0.6667, 0.497], ["C", 0.8333, 0.0, 0.497], ["C", 0.6667, 0.1667, 0.497], ["C", 0.8333, 0.5, 0.497], ["C", 0.0, 0.8333, 0.497], ["C", 0.0, 0.3333, 0.497], ["Si", 0.1667, 0.6667, 0.4539], ["Si", 0.3333, 0.0, 0.4539], ["Si", 0.1667, 0.1667, 0.4539], ["Si", 0.3333, 0.5, 0.4539], ["Si", 0.5, 0.8333, 0.4539], ["Si", 0.5, 0.3333, 0.4539], ["Si", 0.6667, 0.6667, 0.4539], ["Si", 0.8333, 0.0, 0.4539], ["Si", 0.6667, 0.1667, 0.4539], ["Si", 0.8333, 0.5, 0.4539], ["Si", 0.0, 0.8333, 0.4539], ["Si", 0.0, 0.3333, 0.4539], ["C", 1.0, 0.5, 0.4396], ["C", 0.1667, 0.8333, 0.4396], ["C", 0.0, 0.0, 0.4396], ["C", 0.1667, 0.3333, 0.4396], ["C", 0.3333, 0.6667, 0.4396], ["C", 0.3333, 0.1667, 0.4396], ["C", 0.5, 0.5, 0.4396], ["C", 0.6667, 0.8333, 0.4396], ["C", 0.5, 1.0, 0.4396], ["C", 0.6667, 0.3333, 0.4396], ["C", 0.8333, 0.6667, 0.4396], ["C", 0.8333, 0.1667, 0.4396], ["Si", 1.0, 0.5, 0.3963], ["Si", 0.1667, 0.8333, 0.3963], ["Si", 0.0, 0.0, 0.3963], ["Si", 0.1667, 0.3333, 0.3963], ["Si", 0.3333, 0.6667, 0.3963], ["Si", 0.3333, 0.1667, 0.3963], ["Si", 0.5, 0.5, 0.3963], ["Si", 0.6667, 0.8333, 0.3963], ["Si", 0.5, 1.0, 0.3963], ["Si", 0.6667, 0.3333, 0.3963], ["Si", 0.8333, 0.6667, 0.3963], ["Si", 0.8333, 0.1667, 0.3963], ["C", 0.1667, 0.6667, 0.3819], ["C", 0.3333, 0.0, 0.3819], ["C", 0.1667, 0.1667, 0.3819], ["C", 0.3333, 0.5, 0.3819], ["C", 0.5, 0.8333, 0.3819], ["C", 0.5, 0.3333, 0.3819], ["C", 0.6667, 0.6667, 0.3819], ["C", 0.8333, 0.0, 0.3819], ["C", 0.6667, 0.1667, 0.3819], ["C", 0.8333, 0.5, 0.3819], ["C", 0.0, 0.8333, 0.3819], ["C", 0.0, 0.3333, 0.3819], ["H", 0.1667, 0.6667, 0.3574], ["H", 0.3333, 0.0, 0.3574], ["H", 0.1667, 0.1667, 0.3574], ["H", 0.3333, 0.5, 0.3574], ["H", 0.5, 0.8333, 0.3574], ["H", 0.5, 0.3333, 0.3574], ["H", 0.6667, 0.6667, 0.3574], ["H", 0.8333, 0.0, 0.3574], ["H", 0.6667, 0.1667, 0.3574], ["H", 0.8333, 0.5, 0.3574], ["H", 0.0, 0.8333, 0.3574], ["H", 0.0, 0.3333, 0.3574], ["Si", 0.996, 0.4985, 0.0004], ["Si", 0.1639, 0.8314, 0.9987], ["Si", 0.0021, 0.0037, 0.9983], ["Si", 0.1664, 0.3334, 0.9985], ["Si", 0.3337, 0.6734, 0.9981], ["Si", 0.3329, 0.1687, 0.9999], ["Si", 0.4978, 0.5011, 0.9985], ["Si", 0.6664, 0.8392, 0.0011], ["Si", 0.5053, 0.008, 0.0004], ["Si", 0.6652, 0.3371, 0.0023], ["Si", 0.8316, 0.6741, 0.9995], ["Si", 0.8373, 0.1666, 0.0012], ["C", 0.1651, 0.6669, 0.0139], ["C", 0.3329, 0.0005, 0.0128], ["C", 0.1672, 0.1693, 0.0141], ["C", 0.3321, 0.5031, 0.0125], ["C", 0.4997, 0.8382, 0.0143], ["C", 0.4984, 0.3353, 0.0146], ["C", 0.6643, 0.6691, 0.0139], ["C", 0.8353, 0.0013, 0.0149], ["C", 0.671, 0.1718, 0.0148], ["C", 0.832, 0.5052, 0.0146], ["C", 0.0006, 0.8364, 0.0136], ["C", 0.0018, 0.3343, 0.0142], ["Si", 0.1665, 0.6667, 0.0571], ["Si", 0.3327, 0.9995, 0.057], ["Si", 0.1665, 0.1671, 0.0572], ["Si", 0.3327, 0.5003, 0.0566], ["Si", 0.4993, 0.8338, 0.0574], ["Si", 0.4993, 0.3339, 0.0576], ["Si", 0.6661, 0.6666, 0.0573], ["Si", 0.8341, 0.0002, 0.0577], ["Si", 0.6676, 0.1673, 0.0579], ["Si", 0.8333, 0.5017, 0.0577], ["Si", 1.0, 0.8338, 0.057], ["Si", 0.001, 0.3334, 0.0575], ["C", 0.1667, 0.5, 0.0718], ["C", 0.3333, 0.8333, 0.0718], ["C", 0.1667, 1.0, 0.0718], ["C", 0.3333, 0.3333, 0.0718], ["C", 0.5, 0.6667, 0.0718], ["C", 0.5, 0.1667, 0.0718], ["C", 0.6667, 0.5, 0.0718], ["C", 0.8333, 0.8333, 0.0718], ["C", 0.6667, 1.0, 0.0718], ["C", 0.8333, 0.3333, 0.0718], ["C", 0.0, 0.6667, 0.0718], ["C", 0.0, 0.1667, 0.0718], ["Si", 0.1667, 0.5, 0.1151], ["Si", 0.3333, 0.8333, 0.1151], ["Si", 0.1667, 1.0, 0.1151], ["Si", 0.3333, 0.3333, 0.1151], ["Si", 0.5, 0.6667, 0.1151], ["Si", 0.5, 0.1667, 0.1151], ["Si", 0.6667, 0.5, 0.1151], ["Si", 0.8333, 0.8333, 0.1151], ["Si", 0.6667, 1.0, 0.1151], ["Si", 0.8333, 0.3333, 0.1151], ["Si", 0.0, 0.6667, 0.1151], ["Si", 0.0, 0.1667, 0.1151], ["C", 0.1667, 0.6667, 0.1296], ["C", 0.3333, 0.0, 0.1296], ["C", 0.1667, 0.1667, 0.1296], ["C", 0.3333, 0.5, 0.1296], ["C", 0.5, 0.8333, 0.1296], ["C", 0.5, 0.3333, 0.1296], ["C", 0.6667, 0.6667, 0.1296], ["C", 0.8333, 0.0, 0.1296], ["C", 0.6667, 0.1667, 0.1296], ["C", 0.8333, 0.5, 0.1296], ["C", 0.0, 0.8333, 0.1296], ["C", 0.0, 0.3333, 0.1296], ["Si", 0.1667, 0.6667, 0.1727], ["Si", 0.3333, 0.0, 0.1727], ["Si", 0.1667, 0.1667, 0.1727], ["Si", 0.3333, 0.5, 0.1727], ["Si", 0.5, 0.8333, 0.1727], ["Si", 0.5, 0.3333, 0.1727], ["Si", 0.6667, 0.6667, 0.1727], ["Si", 0.8333, 0.0, 0.1727], ["Si", 0.6667, 0.1667, 0.1727], ["Si", 0.8333, 0.5, 0.1727], ["Si", 0.0, 0.8333, 0.1727], ["Si", 0.0, 0.3333, 0.1727], ["C", 1.0, 0.5, 0.187], ["C", 0.1667, 0.8333, 0.187], ["C", 0.0, 0.0, 0.187], ["C", 0.1667, 0.3333, 0.187], ["C", 0.3333, 0.6667, 0.187], ["C", 0.3333, 0.1667, 0.187], ["C", 0.5, 0.5, 0.187], ["C", 0.6667, 0.8333, 0.187], ["C", 0.5, 1.0, 0.187], ["C", 0.6667, 0.3333, 0.187], ["C", 0.8333, 0.6667, 0.187], ["C", 0.8333, 0.1667, 0.187], ["Si", 1.0, 0.5, 0.2303], ["Si", 0.1667, 0.8333, 0.2303], ["Si", 0.0, 0.0, 0.2303], ["Si", 0.1667, 0.3333, 0.2303], ["Si", 0.3333, 0.6667, 0.2303], ["Si", 0.3333, 0.1667, 0.2303], ["Si", 0.5, 0.5, 0.2303], ["Si", 0.6667, 0.8333, 0.2303], ["Si", 0.5, 1.0, 0.2303], ["Si", 0.6667, 0.3333, 0.2303], ["Si", 0.8333, 0.6667, 0.2303], ["Si", 0.8333, 0.1667, 0.2303], ["C", 0.1667, 0.6667, 0.2447], ["C", 0.3333, 0.0, 0.2447], ["C", 0.1667, 0.1667, 0.2447], ["C", 0.3333, 0.5, 0.2447], ["C", 0.5, 0.8333, 0.2447], ["C", 0.5, 0.3333, 0.2447], ["C", 0.6667, 0.6667, 0.2447], ["C", 0.8333, 0.0, 0.2447], ["C", 0.6667, 0.1667, 0.2447], ["C", 0.8333, 0.5, 0.2447], ["C", 0.0, 0.8333, 0.2447], ["C", 0.0, 0.3333, 0.2447], ["H", 0.1667, 0.6667, 0.2692], ["H", 0.3333, 0.0, 0.2692], ["H", 0.1667, 0.1667, 0.2692], ["H", 0.3333, 0.5, 0.2692], ["H", 0.5, 0.8333, 0.2692], ["H", 0.5, 0.3333, 0.2692], ["H", 0.6667, 0.6667, 0.2692], ["H", 0.8333, 0.0, 0.2692], ["H", 0.6667, 0.1667, 0.2692], ["H", 0.8333, 0.5, 0.2692], ["H", 0.0, 0.8333, 0.2692], ["H", 0.0, 0.3333, 0.2692], ["N", 0.4158, 0.3544, 0.779], ["O", 0.4357, 0.2573, 0.8991], ["Ga", 0.5523, 0.8064, 0.7612], ["Ga", 0.5216, 0.9008, 0.8195], ["N", 0.8951, 0.8288, 0.8403], ["Ga", 0.5464, 0.5271, 0.8002], ["O", 0.1638, 0.3203, 0.9598], ["N", 0.5862, 0.2241, 0.7802], ["N", 0.6282, 0.7904, 0.7232], ["O", 0.8442, 0.1072, 0.7222], ["N", 0.6621, 0.9821, 0.7865], ["Zr", 0.7211, 0.3426, 0.8192], ["O", 0.125, 0.7519, 0.8369], ["O", 0.8359, 0.1531, 0.6643], ["O", 0.2864, 0.9756, 0.7168], ["O", 0.8441, 0.16, 0.9631], ["N", 0.1632, 0.3371, 0.6677], ["N", 0.8906, 0.8328, 0.7775], ["N", 0.1151, 0.5965, 0.8997], ["Zr", 0.8206, 0.9286, 0.8093], ["O", 0.5337, 0.3067, 0.715], ["N", 0.613, 0.0841, 0.9019], ["N", 0.3869, 0.7212, 0.8367], ["O", 0.0034, 0.4965, 0.6657], ["O", 0.4585, 0.0282, 0.8297], ["Ga", 0.511, 0.6396, 0.6924], ["O", 0.2558, 0.0994, 0.8502], ["Ga", 0.8427, 0.6913, 0.8733], ["Ga", 0.1496, 0.608, 0.9416], ["Zr", 0.7221, 0.155, 0.7569], ["O", 0.5252, 0.2894, 0.8391], ["O", 0.6639, 0.8943, 0.8474], ["O", 0.155, 0.8395, 0.6634], ["Ga", 0.3425, 0.3449, 0.6832], ["Zr", 0.9347, 0.7042, 0.8088], ["O", 0.8156, 0.3874, 0.7281], ["O", 0.3773, 0.4831, 0.8932], ["O", 0.1488, 0.8169, 0.9606], ["Zr", 0.2042, 0.638, 0.8129], ["Zr", 0.7289, 0.2224, 0.9363], ["O", 0.2183, 0.9957, 0.7764], ["N", 0.066, 0.6654, 0.7772], ["Zr", 0.4992, 0.674, 0.8683], ["Zr", 0.3383, 0.3203, 0.9338], ["O", 0.343, 0.6558, 0.6668], ["Ga", 0.8318, 0.5184, 0.9464], ["Ga", 0.1675, 0.5188, 0.6872], ["O", 0.0052, 0.1222, 0.7844], ["N", 0.006, 0.0047, 0.9593], ["Ga", 0.9971, 0.146, 0.9349], ["Zr", 0.0351, 0.2834, 0.8154], ["Ga", 0.1544, 0.7716, 0.8809], ["Zr", 0.0505, 0.0145, 0.8722], ["Zr", 0.9454, 0.4332, 0.88], ["Zr", 0.4536, 0.0984, 0.8761], ["Zr", 0.467, 0.1168, 0.6924], ["Zr", 0.2457, 0.3529, 0.7491], ["Ga", 0.0539, 0.0025, 0.7587], ["O", 0.1548, 0.1902, 0.9028], ["Zr", 0.4437, 0.8785, 0.9299], ["N", 0.8248, 0.6818, 0.9579], ["Ga", 0.5774, 0.3713, 0.7546], ["O", 0.8489, 0.5344, 0.8512], ["O", 0.9916, 0.0106, 0.6636], ["O", 0.9416, 0.1009, 0.8438], ["O", 0.5199, 0.5294, 0.8413], ["N", 0.5257, 0.4982, 0.6673], ["O", 0.912, 0.2516, 0.9068], ["O", 0.7313, 0.5248, 0.7979], ["N", 0.0135, 0.8226, 0.8967], ["O", 0.7919, 0.241, 0.8485], ["O", 0.9765, 0.8558, 0.7231], ["Ga", 0.9971, 0.21, 0.6931], ["O", 0.3401, 0.181, 0.9626], ["O", 0.5472, 0.7907, 0.9074], ["O", 0.0737, 0.3717, 0.7213], ["O", 0.7006, 0.5606, 0.7339], ["O", 0.831, 0.648, 0.6651], ["O", 0.7845, 0.4138, 0.9101], ["O", 0.8793, 0.9937, 0.9015], ["O", 0.5339, 0.0367, 0.9627], ["O", 0.1596, 0.6445, 0.7205], ["O", 0.8771, 0.3228, 0.7864], ["O", 0.6783, 0.6498, 0.8927], ["Zr", 0.0039, 0.478, 0.7501], ["O", 0.0632, 0.4641, 0.8382], ["Zr", 0.3813, 0.1432, 0.8036], ["Zr", 0.6747, 0.9795, 0.6919], ["N", 0.523, 0.9986, 0.6652], ["O", 0.6618, 0.8443, 0.9637], ["O", 0.6055, 0.7131, 0.7904], ["O", 0.22, 0.3218, 0.8322], ["N", 0.3167, 0.1597, 0.6677], ["Zr", 0.6326, 0.6838, 0.9365], ["Ga", 0.7832, 0.7574, 0.7401], ["Ga", 0.0085, 0.8493, 0.9408], ["O", 0.6713, 0.3436, 0.9643], ["O", 0.369, 0.7818, 0.7722], ["O", 0.6534, 0.308, 0.6635], ["N", 0.3344, 0.6982, 0.9589], ["N", 0.3672, 0.4804, 0.7175], ["N", 0.4948, 0.4994, 0.9587], ["Zr", 0.3695, 0.338, 0.8619], ["O", 0.1437, 0.149, 0.7269], ["Zr", 0.1205, 0.9672, 0.6898], ["O", 0.5704, 0.0451, 0.7247], ["Zr", 0.7292, 0.4774, 0.693], ["Zr", 0.2287, 0.8161, 0.7485], ["Zr", 0.7705, 0.0648, 0.8773], ["N", 0.3274, 0.9141, 0.8974], ["N", 0.9778, 0.4852, 0.9614], ["O", 0.6575, 0.8194, 0.6631], ["O", 0.1641, 0.4521, 0.7803]]}, "definitions": "The barrier for holes is the channel's valence edge less the insulator's, and that for electrons is the insulator's conduction edge less the channel's. By our own rule, the glass's valence edge passes over one filled level for every 20 anions, which in oxides usually puts it 0.2 to 0.7 eV under the highest, and with nitrogen can put it further. Its conduction edge passes over up to as many empty levels that are spread over fewer than ten atoms.", "run_times": ["r²SCAN and HSE06 on the channel's crystal (8 atoms): 8 s on 16 vCPUs (Intel Xeon).", "melt, quench and vibrations of the glass with PET-MAD, 6 runs (110 atoms): 1,210 to 2,549 s each on 4 vCPUs (AMD EPYC, Intel Xeon).", "r²SCAN relaxation of the glass in the DFT code, 6 runs (110 atoms): 257 to 848 s each on 16 vCPUs (Intel Xeon).", "levels of the glass in the DFT code, once with HSE06 and twice with dielectric-dependent PBE0, 6 runs (110 atoms): 378 to 1,066 s each on 16 vCPUs (Intel Xeon).", "melt and quench of the insulator on the channel with PET-MAD, 10 runs (281 atoms): 705 to 1,694 s each on 16 vCPUs (AMD EPYC, Intel Xeon).", "r²SCAN relaxation of the stack in the DFT code, 10 runs (377 atoms): 244 to 441 s each on 16 vCPUs (Intel Xeon)."]}